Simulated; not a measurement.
{"formula": "C6H4N4O3Zn", "space_group": "P2_1/c", "property": "point defect", "of": {"defect": "S on O's site", "site": ["O", "4e", 0.2884, 0.5469, 0.699]}, "method": {"name": "r²SCAN+rVV10 supercell at one k-point, searched from several starting structures in PBEsol, corrected for its size, and set against HSE06's band edges", "program": "VASP 6.6.1, with our DFT code for the band edges and the permittivity, and pydefect 0.10.1 for the correction"}, "notes": ["Charges from +2 to −2 were calculated, in a supercell of 144 atoms whose images lie 10.0 Å apart. There, at one mean-value k-point, away from Γ, VASP relaxed 17 defect structures with PBEsol, and then, with r²SCAN+rVV10, the best at each charge that the defect held. A relaxation stops, often at its first step in the second functional, once it is predicted to gain under 4 meV more in the first or 8 meV in the second, and that gain is counted. One that runs out of steps may have up to 50 meV left. The size correction (after Kumagai and Oba) uses a static permittivity of 3.8 to 5.2 by axis. Of three sites it is on the one that is lowest at a charge of 0, by 1.41 and 1.53 eV in PBEsol. Its other charges were started only there, and on another site its levels may differ.", "An electron that might trap itself beside it wasn't sought. Only the nearest neighbours are listed, so longer bonds may be left out.", "The remaining notes are on the crystal's structure and ground state.", "r²SCAN makes azides too stable beside N₂. So an azide can seem stable though the real one would release energy by giving off N₂.", "The gap in r²SCAN+rVV10 is typically 20 to 30% too narrow, by our tests."], "caution": "Some of these results are doubtful; see the notes after them.", "structure": {"cell": {"a": 8.023, "b": 6.039, "c": 15.501, "beta": 99.05}, "sites": [["Zn", "4e", 0.0827, 0.0982, 0.2287], ["C", "4e", 0.1175, 0.6396, 0.9123], ["C", "4e", 0.1983, 0.7058, 0.5627], ["C", "4e", 0.2103, 0.6235, 0.0042], ["C", "4e", 0.3161, 0.0552, 0.5295], ["C", "4e", 0.397, 0.6174, 0.1684], ["C", "4e", 0.41, 0.0563, 0.6126], ["O", "4e", 0.0068, 0.7109, 0.3964], ["O", "4e", 0.1616, 0.5051, 0.8585], ["O", "4e", 0.2884, 0.5469, 0.699], ["N", "4e", 0.1285, 0.0899, 0.7757], ["N", "4e", 0.2472, 0.0575, 0.8327], ["N", "4e", 0.291, 0.7124, 0.6431], ["N", "4e", 0.3609, 0.022, 0.8852], ["H", "4e", 0.1207, 0.56, 0.5482], ["H", "4e", 0.3265, 0.1884, 0.484], ["H", "4e", 0.4689, 0.63, 0.2333], ["H", "4e", 0.4964, 0.1898, 0.634]], "relaxed_in": "r²SCAN+rVV10", "starting_structure": "a measured one from the Crystallography Open Database"}, "values": {"stable_charges": null, "transition_levels": null, "formation_energy_with_fermi_level_at_valence_band_top_eV": null, "formation_energy_with_fermi_level_in_mid_gap_eV": null}, "ground_state": {"method": "r²SCAN+rVV10", "program": "our DFT code", "energy_above_hull_meV_per_atom": 365, "magnetic_order": "none"}, "notes_on_the_results": {"notes": ["The band edges are HSE06's, by our DFT code, 4.2 eV apart. Aligned by the mean electrostatic potential, HSE06's valence-band top lies 0.56 eV below r²SCAN+rVV10's, and its conduction-band bottom 0.41 eV above r²SCAN+rVV10's, whose gap is 3.26 eV with the supercell's settings. Unless it is said below, a deep level stays put while those edges move, so its depth changes by that edge's shift.", "The defect's levels aren't settled, since at a charge of −2 a run didn't finish or didn't settle.", "The study goes on without counting those runs of the defect, so none of the numbers below is settled. That leaves no calculated state at a charge of −2, though one there may be stable. It may lie far lower, so any formation energy below may be far too high, and any charge beyond those that were calculated is a guess. As the Fermi level rises through the gap, the defect's charge goes from +1 to 0. (+1/0) lies 0.76 eV above the valence-band top and 3.46 eV below the conduction-band bottom: its hole traps itself on a single S (one with 1 N and 1 Zn neighbours). That comes from the closed shell's own orbital, counted from the band edge, which avoids the self-interaction that spreads such a carrier. This level moves with that edge, so HSE06's shift is no part of its depth.", "At a charge of 0, it has 1 N at 1.72 Å, where O had 1 N at 1.32 Å, and lies 0.6 Å off the site. At a charge of +1 the defect has the trapped hole. 57% of its orbital is on one S, with 15% on one O nearby. The S's bond to N, of 1.72 Å, hardly changes, and its bond to Zn, of 2.27 Å, lengthens by 0.08 Å. Farther out, one O at 2.89 Å moves most, by 0.65 Å inwards.", "Formation energy, not settled: −0.08 eV with the Fermi level in mid-gap (−0.84 eV at the valence-band top and −0.08 eV at the conduction-band bottom), with chemical potentials, counted from the elements at 0 K, of −0.70 eV for S and −2.29 eV for O, in equilibrium with elemental C, solid C₃H₆N₆, solid ZnCO₃ from the Materials Project, solid ZnS from the Materials Project and solid NH₄CH₂O₂N from the Materials Project. By these energies the crystal can't form from H₂, N₂ and O₂ at 1000 K and 1 bar (−0.71 eV for H, −1.03 eV for N and −1.10 eV for O), so, of the growths that its competing phases allow, the one that needs the least of those gases is taken, whether or not it is the best. Where the energy is below zero, the defect would form until it had moved the Fermi level. These energies put the crystal 365 meV per atom above its competing phases of other formulas, so it is taken as level with them, which narrows the chemical potentials' range or fixes them.", "At a charge of +1 the defect can capture an electron from the conduction-band bottom, which frees 3.46 eV. Its luminescence isn't settled, since its levels aren't, so these numbers are only for information. The atoms then move, by 3.7 amu^½ Å in mass-weighted distance, and give 0.62 eV to phonons, so the emission peaks at 2.85 eV. Of that relaxation, 0.17 eV is the correction for the cell's size, mostly for the ions' polarisation beyond it. The motion and its forces are only those within the cell. By the forces that set off that motion, the phonons' mean energy is 62 meV, and so the Huang–Rhys factor is 9.9. That makes the band 0.46 eV wide at half its height in the cold, and 0.51 eV at 300 K. The two states' parabolas cross 3.3 eV up, which is the classical barrier to capture without light. Any error in HSE06's gap passes into these energies.", "At a charge of −2 at least one starting structure didn't settle, or rearranged the whole cell, and is left out."], "on_the_method": {"known_error": "This sort of defect wasn't checked systematically, but donors' levels deeper than 0.1 eV were 0.4 eV from measured ones on average, and anion vacancies' 0.6 eV; formation energies were 0.5 eV off for Schottky and Frenkel pairs, nearly all in halides, and a like calculation of neutral oxygen vacancies was 0.8 eV off."}}, "run_times": {"this_property": ["Our DFT code, r²SCAN single point, 2 runs (72 atoms): 9 s (12 k-points) and 19 s (48 k-points) on 16 vCPUs (AMD EPYC).", "Our DFT code, r²SCAN single point with band energies, 4 runs (72 atoms): from 14 s (32 k-points, bands at 4 k-points) to 33 s (12 k-points, bands at 61 k-points) on 16 vCPUs (AMD EPYC), summing to 99 s.", "Our DFT code, HSE06 single point with band energies (72 atoms, 9 k-points, bands at 5 k-points): 7.0 min on 16 vCPUs (AMD EPYC).", "Our DFT code, r²SCAN DFPT Γ-point phonons, permittivity and Born charges with their ground state (72 atoms, 12 k-points, further k-points of its own for the field's response): 4.0 min on 16 vCPUs (AMD EPYC).", "pydefect, finite-size charge corrections, 39 runs: 2 to 19 s each on 4 vCPUs, summing to 6.5 min.", "Its runs, timed or not, include those on the perfect crystal, and any on an element, but not those behind its hull of competing phases."]}}